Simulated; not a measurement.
{"material": "amorphous SiO₂/largely crystalline HfO₂ with an oxide layer of 75% Mo and 25% Pa", "family": "dipole layers between amorphous silica and largely crystalline hafnia", "design": {"dopant": "Pa", "codopant": "Mo", "share": 75}, "added_cations_1e14_per_cm2": {"Mo": 5.44, "Pa": 1.81}, "method": "Learned potentials made this structure. NEP89 quenched the two films, and PET-MAD relaxed them, and then, with every mass set to 25 u, melted the middle of the stack at 5000 K, held it at 3200 K for 4.5 ps, cooled it to 1400 K in 9 ps and then to 100 K, and relaxed it. r²SCAN at 500 eV (PAW, Γ point, dipole correction) then relaxed it for up to 12 steps, towards 0.12 eV/Å. Atoms tagged 0 stayed where the potentials put them, and those tagged 2 moved as one body. The undoped stacks' and crystalline oxides' values were calculated beforehand in the DFT code, with the same PAW files. A threshold shift is the vacuum step of a blank, which is the same stack with a layer of HfO₂, less this stack's.", "check_against_measurements": "This method missed its check: for six elements, differences between mean shifts were 0.32 V off, where 0.25 was allowed and predicting no change gives 0.44. That supports a large change's direction, and not its size. The other quantities are unchecked. No measured shift was compared for Mo. No measured shift was compared for Pa.", "limits": "There is no silicon channel, gate metal or fixed charge, and the layer was put at the interface by hand. The potentials have no explicit long-range electrostatics. PET-MAD's energies favour large dipoles more than r²SCAN's do, so it probably exaggerates differences between layers. The slab's free faces can set its gap. The melt's height is fixed by an assumed volume for each oxide, which the added thickness mostly repeats.", "note": "This is one small glass. Its step scatters from glass to glass by 0.6 to 1.2 V, depending on the layer, so only the mean of many is a prediction. A state's shares are as the DFT code divides it among the atoms, and another division would give other shares.", "zero_of_the_shifts": "The blank only adds HfO₂ to HfO₂, which should shift nothing, yet its vacuum step lies 0.26 ± 0.05 V from that of the stack with no layer, for an unknown cause. So the zero of these shifts is unsure by about that much, and those from the blank were mostly more negative than the measured ones. This layer's mean shift is negative from the blank and positive from the stack with no layer, so the calculation doesn't show which way it moves a threshold.", "threshold_shift_of_all_cells_V": {"mean": -0.238, "standard_error": 0.08, "cells": 124, "mean_from_the_stack_with_no_layer": 0.026}, "r2SCAN": {"vacuum_step_hafnia_less_silica_eV": -1.637, "slab_gap_eV": 2.729, "highest_filled_state_shares": {"Si": 0.0, "O": 0.95, "Hf": 0.05, "Mo": 0.0, "Pa": 0.0}, "lowest_empty_state_shares": {"Si": 0.01, "O": 0.36, "Hf": 0.02, "Mo": 0.57, "Pa": 0.04}, "threshold_shift_V": 0.476, "largest_force_left_eV_per_angstrom": 0.096, "dopants": {"Mo": {"effective_coordination_number": 3.93, "oxygen_bond_angstrom": 1.783, "share_of_its_oxygens_on_Si": 0.08, "share_of_its_oxygens_on_Hf": 0.6}, "Pa": {"effective_coordination_number": 4.96, "oxygen_bond_angstrom": 2.167, "share_of_its_oxygens_on_Si": 0.31, "share_of_its_oxygens_on_Hf": 0.46}}, "Si_O_Si_bridges": 42, "oxygens_on_one_Si": 12, "O_O_bonds": 0}, "structure_from_the_learned_potentials": {"cell_angstrom": [10.5, 10.5, 31.0], "elements": "Si Si O O Si O Si O Si Si O O O O O O Si O O Si O O Si O O O O O Si O O O O Si O O Si Si O O Si O Si Si O O Si Si O O O O O O Si O O O O O O O Si O O Si O Si Si O O Si O O O O O O Hf O Hf O O O Hf O O O O O O O Hf O O Hf O O O Hf O Hf Hf Hf Hf O Hf O Hf Hf O Hf O O O O O Hf O O Hf Hf O O Hf Hf O O O O O O O O O Hf Hf O O O Hf O Hf Hf O Mo Pa Mo O O O O O O O O O O O O Mo Mo O O O Pa O O Mo O O O O Mo O", "tags": "0101000011100001110111100100111111100110000111000101011000111001111011102221111221112111112212221111212212212112212121122121211112111222112111121111111111111111111111111111111", "positions_angstrom": [[4.026, 0.804, 6.241], [5.478, 0.341, 16.648], [7.85, 9.579, 5.395], [8.073, 5.881, 10.115], [6.425, 9.243, 6.153], [7.815, 1.216, 8.609], [9.622, 6.257, 6.07], [5.628, 2.714, 8.888], [4.888, 8.128, 10.532], [2.547, 2.443, 10.903], [3.576, 7.634, 9.763], [0.784, 2.546, 5.55], [5.471, 4.987, 5.601], [0.204, 5.222, 5.37], [9.85, 6.064, 7.689], [6.175, 7.673, 9.658], [6.992, 2.204, 9.622], [7.689, 8.097, 12.166], [6.724, 6.075, 7.662], [6.681, 6.187, 9.282], [10.352, 4.492, 9.798], [3.528, 3.595, 10.299], [0.283, 3.692, 12.826], [9.876, 7.841, 5.723], [8.093, 5.905, 5.561], [4.801, 9.715, 10.894], [2.8, 4.302, 5.489], [1.184, 4.244, 7.563], [8.927, 4.55, 10.559], [6.483, 1.696, 11.058], [1.332, 6.628, 9.097], [1.935, 1.795, 9.551], [4.538, 9.71, 15.954], [4.655, 3.974, 9.2], [5.564, 5.146, 9.837], [3.598, 0.368, 7.774], [8.024, 10.09, 8.518], [1.983, 7.98, 9.819], [7.127, 2.625, 13.585], [4.524, 2.376, 6.085], [1.084, 0.961, 5.853], [5.212, 10.276, 5.769], [9.383, 9.387, 5.965], [8.333, 9.496, 11.654], [5.291, 3.618, 19.969], [3.228, 1.197, 11.667], [1.238, 4.073, 5.951], [2.177, 0.593, 8.563], [4.113, 4.438, 7.742], [5.331, 0.666, 13.106], [6.049, 7.687, 5.754], [1.873, 9.551, 9.267], [2.629, 0.649, 5.372], [8.156, 9.601, 10.049], [6.713, 1.386, 12.648], [6.734, 9.429, 7.755], [9.28, 9.691, 7.57], [1.032, 0.646, 7.441], [8.047, 3.36, 9.962], [1.342, 3.048, 11.771], [1.509, 7.965, 11.388], [10.432, 10.447, 5.272], [4.257, 4.004, 6.184], [7.831, 0.21, 12.574], [9.451, 4.332, 12.087], [6.459, 7.33, 12.86], [9.922, 9.509, 11.934], [0.467, 5.274, 8.583], [4.177, 0.006, 12.2], [5.106, 7.37, 11.952], [3.442, 9.397, 13.151], [6.55, 6.152, 6.068], [5.459, 9.764, 24.916], [7.924, 8.344, 23.574], [2.909, 9.887, 25.03], [1.157, 1.271, 16.527], [7.681, 6.338, 21.655], [8.519, 2.831, 21.237], [7.437, 10.009, 19.459], [10.432, 9.915, 25.073], [9.76, 1.34, 24.72], [4.165, 8.255, 19.016], [0.101, 7.832, 22.902], [0.496, 5.69, 16.26], [9.527, 4.678, 24.587], [0.36, 9.958, 21.826], [10.318, 6.202, 20.546], [9.914, 3.871, 19.189], [3.394, 1.709, 19.51], [0.058, 4.802, 22.886], [3.02, 6.545, 24.957], [7.948, 4.492, 23.403], [0.008, 2.226, 18.138], [0.524, 3.004, 24.866], [8.393, 6.37, 25.048], [6.68, 9.949, 23.347], [4.451, 1.583, 17.058], [1.978, 8.68, 20.138], [5.258, 5.06, 22.877], [7.192, 2.882, 19.485], [5.488, 1.288, 23.111], [3.766, 8.135, 21.008], [4.164, 8.227, 24.468], [1.853, 3.0, 23.341], [3.818, 4.725, 21.166], [2.676, 8.254, 23.054], [1.565, 9.95, 23.423], [9.394, 9.386, 19.702], [4.215, 1.04, 24.72], [9.588, 0.942, 21.058], [2.629, 6.483, 21.385], [9.586, 8.019, 24.625], [0.333, 6.43, 24.929], [0.047, 1.585, 22.938], [2.754, 4.792, 23.113], [1.35, 6.788, 18.499], [5.741, 1.731, 25.728], [1.182, 4.873, 19.434], [3.871, 2.804, 21.939], [8.611, 2.95, 25.429], [6.89, 6.319, 23.53], [9.0, 4.854, 21.321], [7.999, 0.86, 23.999], [3.143, 4.167, 16.036], [4.283, 4.928, 24.622], [2.162, 5.6, 15.123], [5.076, 6.453, 20.667], [5.251, 8.342, 22.696], [7.681, 10.288, 21.49], [3.44, 3.004, 24.791], [6.063, 1.193, 20.148], [1.817, 3.898, 21.029], [10.254, 2.529, 13.846], [5.512, 6.756, 24.904], [2.694, 1.136, 23.199], [1.647, 6.454, 23.359], [7.516, 2.729, 15.676], [6.215, 10.205, 17.934], [5.972, 4.283, 25.408], [3.307, 5.008, 19.124], [4.133, 8.277, 14.743], [3.33, 7.128, 16.497], [0.152, 8.251, 20.657], [6.801, 2.797, 24.489], [7.685, 4.917, 19.628], [6.485, 6.323, 19.509], [0.824, 8.789, 13.235], [5.361, 4.69, 13.854], [6.717, 5.7, 13.039], [8.531, 7.021, 16.768], [2.071, 7.604, 14.424], [1.655, 3.378, 18.082], [0.482, 1.299, 19.79], [5.772, 4.033, 15.434], [3.971, 10.244, 21.312], [1.452, 0.461, 13.886], [1.113, 4.803, 13.666], [9.846, 10.097, 14.984], [4.539, 3.571, 12.9], [6.819, 3.076, 17.589], [4.394, 1.424, 20.881], [0.234, 1.096, 15.028], [8.493, 4.684, 15.224], [7.135, 7.939, 19.347], [8.475, 1.259, 19.125], [3.982, 3.446, 17.791], [1.903, 9.32, 17.404], [6.596, 0.984, 15.693], [9.376, 6.182, 15.565], [4.116, 5.964, 14.212], [6.028, 7.95, 14.276], [9.317, 2.119, 16.364], [5.743, 5.892, 18.043], [2.643, 7.941, 18.013], [9.78, 7.265, 14.164]]}, "structure_after_r2SCAN": {"cell_angstrom": [10.5, 10.5, 31.0], "elements": "Si Si O O Si O Si O Si Si O O O O O O Si O O Si O O Si O O O O O Si O O O O Si O O Si Si O O Si O Si Si O O Si Si O O O O O O Si O O O O O O O Si O O Si O Si Si O O Si O O O O O O Hf O Hf O O O Hf O O O O O O O Hf O O Hf O O O Hf O Hf Hf Hf Hf O Hf O Hf Hf O Hf O O O O O Hf O O Hf Hf O O Hf Hf O O O O O O O O O Hf Hf O O O Hf O Hf Hf O Mo Pa Mo O O O O O O O O O O O O Mo Mo O O O Pa O O Mo O O O O Mo O", "tags": "0101000011100001110111100100111111100110000111000101011000111001111011102221111221112111112212221111212212212112212121122121211112111222112111121111111111111111111111111111111", "positions_angstrom": [[4.026, 0.804, 6.241], [5.775, 0.236, 16.408], [7.85, 9.579, 5.395], [8.091, 5.869, 10.095], [6.425, 9.243, 6.153], [7.815, 1.216, 8.609], [9.622, 6.257, 6.07], [5.628, 2.714, 8.888], [4.914, 8.124, 10.524], [2.574, 2.449, 10.886], [3.624, 7.62, 9.725], [0.784, 2.546, 5.55], [5.471, 4.987, 5.601], [0.204, 5.222, 5.37], [9.85, 6.064, 7.689], [6.213, 7.667, 9.682], [6.991, 2.197, 9.608], [7.72, 8.063, 12.117], [6.724, 6.075, 7.662], [6.698, 6.18, 9.276], [10.35, 4.476, 9.785], [3.524, 3.62, 10.283], [0.275, 3.635, 12.796], [9.876, 7.841, 5.723], [8.093, 5.905, 5.561], [4.816, 9.711, 10.863], [2.8, 4.302, 5.489], [1.184, 4.244, 7.563], [8.932, 4.541, 10.555], [6.478, 1.612, 11.009], [1.355, 6.614, 9.081], [1.938, 1.786, 9.557], [4.773, 9.629, 15.771], [4.665, 3.982, 9.193], [5.572, 5.151, 9.838], [3.598, 0.368, 7.774], [8.024, 10.09, 8.518], [2.031, 7.963, 9.765], [7.159, 2.674, 13.429], [4.524, 2.376, 6.085], [1.084, 0.961, 5.853], [5.212, 10.276, 5.769], [9.383, 9.387, 5.965], [8.394, 9.455, 11.633], [5.556, 3.41, 19.716], [3.31, 1.226, 11.632], [1.238, 4.073, 5.951], [2.177, 0.593, 8.563], [4.113, 4.438, 7.742], [5.407, 0.619, 13.082], [6.049, 7.687, 5.754], [1.895, 9.537, 9.25], [2.629, 0.649, 5.372], [8.194, 9.595, 10.04], [6.771, 1.347, 12.583], [6.734, 9.429, 7.755], [9.28, 9.691, 7.57], [1.032, 0.646, 7.441], [8.036, 3.343, 10.006], [1.36, 3.026, 11.755], [1.604, 7.94, 11.35], [10.432, 10.447, 5.272], [4.257, 4.004, 6.184], [7.93, 0.206, 12.539], [9.477, 4.345, 12.079], [6.53, 7.238, 12.803], [9.98, 9.383, 11.917], [0.467, 5.274, 8.583], [4.227, 0.019, 12.167], [5.119, 7.404, 11.981], [3.472, 9.428, 13.127], [6.55, 6.152, 6.068], [5.752, 9.578, 24.658], [8.218, 8.159, 23.316], [3.202, 9.702, 24.772], [1.434, 1.194, 16.241], [7.964, 6.147, 21.389], [8.834, 2.628, 20.995], [7.767, 9.81, 19.186], [10.725, 9.729, 24.815], [10.054, 1.155, 24.462], [4.515, 8.116, 18.801], [0.395, 7.645, 22.647], [0.735, 5.655, 16.252], [9.821, 4.492, 24.329], [0.676, 9.731, 21.55], [10.62, 6.002, 20.363], [10.239, 3.732, 18.952], [3.719, 1.496, 19.245], [0.358, 4.59, 22.641], [3.313, 6.359, 24.699], [8.242, 4.307, 23.145], [0.364, 2.087, 17.946], [0.817, 2.818, 24.608], [8.686, 6.184, 24.79], [6.973, 9.763, 23.089], [4.77, 1.502, 16.823], [2.393, 8.644, 19.964], [5.549, 4.865, 22.622], [7.508, 2.664, 19.279], [5.781, 1.103, 22.853], [4.112, 7.975, 20.799], [4.457, 8.041, 24.21], [2.147, 2.814, 23.083], [4.1, 4.549, 20.91], [2.97, 8.068, 22.796], [1.858, 9.765, 23.165], [9.728, 9.169, 19.432], [4.509, 0.855, 24.462], [9.91, 0.708, 20.814], [2.926, 6.328, 21.125], [9.879, 7.834, 24.367], [0.626, 6.244, 24.671], [0.359, 1.359, 22.688], [3.047, 4.606, 22.855], [1.52, 6.887, 18.474], [6.034, 1.545, 25.47], [1.491, 4.775, 19.169], [4.143, 2.632, 21.684], [8.904, 2.764, 25.171], [7.183, 6.133, 23.272], [9.298, 4.664, 21.076], [8.292, 0.674, 23.741], [3.36, 4.127, 15.888], [4.576, 4.742, 24.364], [2.331, 5.53, 14.994], [5.391, 6.258, 20.426], [5.564, 8.132, 22.456], [7.983, 10.069, 21.221], [3.733, 2.819, 24.533], [6.395, 1.005, 19.906], [2.105, 3.77, 20.742], [10.179, 2.448, 13.748], [5.805, 6.571, 24.646], [2.987, 0.95, 22.941], [1.94, 6.269, 23.101], [7.759, 2.667, 15.504], [6.54, 10.081, 17.67], [6.265, 4.098, 25.15], [3.597, 4.924, 18.867], [4.276, 8.19, 14.606], [3.476, 7.081, 16.368], [0.536, 8.033, 20.32], [7.094, 2.612, 24.231], [7.978, 4.706, 19.393], [6.79, 6.126, 19.275], [0.969, 8.766, 13.159], [5.515, 4.513, 13.75], [6.787, 5.606, 12.878], [8.781, 6.999, 16.667], [2.245, 7.494, 14.258], [2.01, 3.218, 17.886], [0.814, 1.135, 19.576], [5.933, 3.897, 15.371], [4.37, 10.078, 21.083], [1.415, 0.48, 13.556], [1.124, 4.691, 13.691], [10.107, 9.909, 14.925], [4.597, 3.438, 12.838], [7.084, 2.92, 17.396], [4.715, 1.267, 20.615], [0.335, 1.009, 14.886], [8.696, 4.622, 15.174], [7.427, 7.743, 19.085], [8.809, 1.07, 18.891], [4.332, 3.367, 17.543], [2.287, 9.394, 17.328], [6.896, 0.884, 15.443], [9.62, 6.112, 15.498], [4.31, 5.83, 14.103], [6.182, 7.796, 14.262], [9.556, 1.982, 16.221], [6.037, 5.654, 17.82], [2.914, 7.951, 17.908], [9.979, 7.175, 14.087]]}, "run_times": ["melt and quench of 2 cells with the learned potential PET-MAD, 64 runs (175 atoms): 2,319 to 5,600 s each on 4 vCPUs (AMD EPYC, Intel Xeon).", "r²SCAN relaxation, 127 runs (175 atoms): 278 to 2,631 s each on 16 vCPUs (AMD EPYC, Intel Xeon).", "HSE06 single point, 4 runs (175 atoms): 526 to 1,227 s each on 16 vCPUs (AMD EPYC, Intel Xeon)."]}